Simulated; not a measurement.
{"formula": "CsBi2", "space_group": "Fd-3m", "property": "sound speeds, the Debye temperature, and rough estimates of the thermal conductivity", "method": {"name": "Christoffel's equation for sound, starting from the crystal as relaxed in revTPSS", "program": "VASP 6.6.1", "run_in": "revTPSS", "by_quantity": ["Debye temperature, longitudinal speed of sound, transverse speed of sound: revTPSS, from the elastic constants"], "in_general": "The elastic constants, from strained cells in the ground state's own method, give the speeds and the Debye temperature. Cahill's model gives the conductivity of a glass, and Slack's formula a rough one for the crystal, with no scattering calculated and the anharmonicity guessed from Poisson's ratio. In our test on 51 measured crystals, with r²SCAN's elastic constants, Slack's was typically off by a factor of 2.6, either way. The ground state's own program gives the stresses. Our own scripts fit the elastic constants to them, and apply the published formulas."}, "values": {"longitudinal_sound_speed_of_a_polycrystal_in_km/s": 2.43, "shear_sound_speed_of_a_polycrystal_in_km/s": 1.26, "Debye_mean_of_the_sound_speeds_in_km/s": 1.41, "highest_sound_speed_in_any_direction_in_km/s": 2.52, "lowest_sound_speed_in_any_direction_in_km/s": 1.18, "acoustic_impedance_of_a_polycrystal_in_MRayl": 19.7, "Debye_temperature_from_the_elastic_constants_in_K": 125, "least_lattice_thermal_conductivity_at_300_K_by_Cahill's_model_in_W/(m_K)": 0.24, "lattice_thermal_conductivity_at_300_K_by_Slack's_formula_in_W/(m_K)": null}, "structure": {"origin_choice": 2, "cell": {"a": 9.664}, "sites": [["Cs", "8a", 0.125, 0.125, 0.125], ["Bi", "16d", 0.5, 0.5, 0.5]], "relaxed_in": "revTPSS", "starting_structure": "a calculated one from the Materials Project"}, "notes_on_the_results": {"notes": ["Sound, from the elastic constants by VASP's revTPSS: in a polycrystal 2.43 km/s lengthwise and 1.26 in shear, from a bulk modulus of 30.9 GPa, a shear modulus of 12.8 GPa and a density of 8.11 g/cm³. Its acoustic impedance is 19.7 MRayl.", "The three waves' speeds in km/s are 2.52, 1.18 and 1.18 along a. Over all directions they range from 1.18 to 2.52.", "Debye temperature: 125 K, from a mean speed of 1.41 km/s, which is over the single crystal's directions and weights the slowest waves most.", "Cahill's model gives 0.24 W/(m K) at 300 K for the conductivity that its lattice would have as a glass, which is roughly the least that it could have.", "In revTPSS it is a metal, whose electrons carry and scatter heat, so Slack's estimate is left out."]}, "run_times": {"this_calculation": ["The learned potential PET-OMat, finite-difference Hessian to precondition DFT's relaxation, 2 runs (6 atoms): 7 to 8 s each on 4 vCPUs (Intel Xeon).", "VASP, revTPSS relaxation in a fixed cell for the elastic constants, 2 runs (6 atoms, 10×10×10 k-mesh, 2 steps): 5.8 to 6.5 min each on 32 vCPUs (AMD EPYC).", "Together these used 6.6 vCPU-hours."]}}